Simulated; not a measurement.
{"formula": "MgNiPt2", "space_group": "P4/mmm", "property": "plasma frequency and Fermi velocity", "method": {"name": "r²SCAN", "program": "Our DFT code and BoltzTraP2 26.3.1", "known_error": "In our tests on 28 metals, its plasma frequencies missed the measured ones by 13% in the median and were mostly too high, most of all in the magnets Fe and FeSn, at 1.7 and 2.6 times the measured."}, "notes": ["BoltzTraP2 interpolated the bands from 180 irreducible k-points. The sums over the Fermi surface are at 300 K, without spin–orbit coupling. The plasma frequency is Drude's, unscreened. All electrons are taken to have one mean free path λ, which isn't calculated. Correlations that make electrons heavier are left out.", "These are the figures of the magnetic order that is given, and can change much with that order.", "The remaining notes are on the crystal's structure and ground state.", "r²SCAN can give a metal moments that are too large, or that the real one lacks, and can choose the wrong order."], "values": {"plasma_frequency_eV": 2.87, "rms_fermi_velocity_1e5_m_per_s": 3.03, "resistivity_times_mean_free_path_1e-16_ohm_m2": 20.6, "lowest_plasma_frequency_eV": 2.52, "highest_plasma_frequency_eV": 3.03, "resistivity_times_mean_free_path_along_best_axis_1e-16_ohm_m2": 19.7, "resistivity_times_mean_free_path_along_worst_axis_1e-16_ohm_m2": 22.7}, "structure": {"cell": {"a": 4.316, "c": 3.017}, "sites": [["Mg", "1a", 0, 0, 0], ["Ni", "1c", 0.5, 0.5, 0], ["Pt", "2e", 0, 0.5, 0.5]], "relaxed_in": "r²SCAN", "starting_structure": "a calculated one from the Alexandria database"}, "ground_state": {"method": "r²SCAN", "program": "our DFT code", "energy_above_hull_meV_per_atom": 72, "magnetic_order": "antiferromagnetic"}, "repeats": [{"of": "a sum over the Fermi surface", "report": ["Fermi surface at 300 K, on the structure that our DFT code relaxed, by BoltzTraP2 on VASP's bands in r²SCAN without spin–orbit coupling.", "The plasma frequency is 3.10 eV in the ab plane and 2.49 along c, with a root mean square of 2.91. The root-mean-square velocity is 3.17 × 10⁵ m/s. On its own k-mesh and at 300 K, this sum has 0.45 states per eV and atom at the Fermi level.", "With one mean free path for all electrons, the resistivity times that path is 19.4 × 10⁻¹⁶ Ω m² in the ab plane and 24.4 along c, with a harmonic mean of 20.8.", "Each run chooses its own uniform k-mesh, which here has 4,840 points, so part of any difference from another run may be the mesh's."], "run_times": {"this_calculation": ["BoltzTraP2, band interpolation and Boltzmann transport, 3 runs (8 atoms): from 8 s (18 bands, 80 irreducible k-points) to 9 s (20 bands, 180 irreducible k-points) on 4 vCPUs (AMD EPYC), summing to 25 s."]}}], "notes_on_the_results": {"notes": ["The plasma frequency is 3.03 eV in the ab plane and 2.52 along c, with a root mean square of 2.87. On their own k-mesh, these sums have 0.49 states per eV and atom at the Fermi level.", "The resistivity times λ is 19.7 × 10⁻¹⁶ Ω m² in the ab plane and 22.7 along c, with a harmonic mean of 20.6."]}, "run_times": {"this_property": ["Our DFT code, r²SCAN single point with band energies, 3 runs (8 atoms, 784 k-points, spin-polarised): from 10 s (bands at 80 k-points) to 21 s (bands at 320 k-points) on 16 vCPUs (Intel Xeon), summing to 49 s.", "BoltzTraP2, band interpolation and Boltzmann transport, 2 runs (8 atoms): 9 s (20 bands, 180 irreducible k-points) and 14 s (18 bands, 80 irreducible k-points) on 4 vCPUs (AMD EPYC).", "Together these used 15 vCPU-minutes."]}}